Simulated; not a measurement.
{"material": "amorphous Al₂SiO₅", "defect": "La in place of Al", "method": "These results are calculated by density functional theory, in the hybrid HSE06 unless a key names another functional. The film is modelled by 6 periodic cells, with no surface, which were chosen from 8 for a low energy, a wide gap and few dangling bonds. First the learned potential PET-MAD-S 1.6 quenched them from the melt at about 70 K/ps, with springs to keep hot anions from pairing. r²SCAN then aged each by keeping whichever of over 100 local disturbances lowered it, and r²SCAN+rVV10 relaxed it to zero stress. Plain r²SCAN then relaxed its atoms once more. Each site is a random Al atom of a cell. The film only relaxes about the defect, and isn't melted or annealed with it, so an impurity that was there during growth may be bonded otherwise. Our plane-wave PAW DFT code relaxed each charge at fixed volume and spin, first in r²SCAN (500 eV) from distorted starts and from the neighbouring charges' structures, and then in HSE06 (450 eV) from the best of those, at the k-point (¼, ¼, ¼), with Γ too for the band edges. Spin–orbit coupling and zero-point motion are left out. Charged cells have Kumagai and Oba's correction, and vertical levels that of Gake et al., both in our own code, with the film's dielectric constants from perturbation theory in r²SCAN, at Γ in one to three of its cells.", "known_error": "In our tests, mostly on vacancies, H and main-group guests in oxides and nitrides, a site's thermodynamic level in HSE06 moved by 0.05 eV in VASP at the same structures (root mean square), by 0.2 in a cell four times as large, and by 0.2 with 60% more starts, which moved a mean of six sites by 0.1. Most hardly moved, and a few by 1 eV or more. Those starts moved HSE06's vertical levels by 0.4 eV, and formation energies in both HSE06 and r²SCAN by 0.2, apart from two sites in Si₃N₄. Where we compared them, HSE06's gaps of such cells lay from about 1.5 eV under measured ones (SiO₂ and AlN) to about 1 over (Nb₂O₅), so whether a level near an edge is in a real film's gap isn't settled.", "check_against_measurements": "In HSE06, eleven vertical levels in amorphous oxides were 0.9 eV from measured absorption, photoemission and detrapping energies (root mean square), which misses our bar of 0.6, though an absorption also has the attraction that these leave out. The error in a change was 1.2 eV, against 2.1 for predicting none. HSE06's thermodynamic levels in two silicate glasses failed against redox potentials in melts: under 80% of pairs were in order, and changes were worse than predicting none. A melt compensates each charge and these cells don't, and the errors follow the defect's charge, by about 1 eV for each unit.", "warnings": ["Some of these results are doubtful; see the notes after them."], "definitions": "A level is the Fermi level at which two relaxed charges are equal in energy, whatever barrier lies between them. A vertical level keeps the atoms of its first charge, and has no attraction between electron and hole. Each method's edges are its own highest filled and lowest empty levels of the same cell with nothing added. They can be tail states, and they and the film's own traps can lie on the miscoordinated atoms that a fast quench leaves. U is the level at which a charge gains an electron less that at which it loses one. It is given only at sites where every carrier is on or beside the defect, and the spin on the La changes in both steps with no bond between anions made or broken, so its mean needn't be the difference of the mean levels. A carrier counts as spread if under about half of it lies in a sphere of 15 atoms' volume. So small a cell can't hold a shallow, hydrogen-like state. A state with no unpaired electron is spin-restricted. Each method has its own state of each charge, which is the lowest that it found, except that one with a spread carrier has to be 0.7 eV lower to count, and one with a carrier trapped elsewhere 0.5 eV. Charges that weren't tried can be lower, as the film itself can trap further carriers. A bond is any contact within 0.45 Å of the covalent radii's sum that no third atom bridges at over 80°. Formation energies have the Fermi level at the method's own valence edge, and exchange atoms with double hcp La and fcc Al. They leave out what the glass itself gained, where undoing the defect shows a gain. If the La held all the change, its formal valence would be the charge plus 3. An atom's spin or share is that in its Voronoi cell.", "charges_tried": ["+1", "0", "−1"], "site": "6 of 6", "place_angstrom": [3.62, 1.54, 2.77], "bonds_of_the_Al_that_was_there_in_r2scan": "O at 1.71, O at 1.78, O at 1.78, O at 1.78 Å", "the_host_cells_atoms_by_number_of_bonds_in_r2scan": {"Al": {"4": 16, "5": 12}, "O": {"2": 30, "3": 40}, "Si": {"4": 14}}, "structure_before_relaxing_made_from_the_r2scan_host": {"lattice_angstrom": [[10.756, -0.027, -0.294], [-0.025, 11.6, -0.233], [-0.302, -0.238, 11.063]], "positions_angstrom": {"Al1": [3.7, 5.44, 9.63], "Al2": [6.23, 11.25, 5.33], "Al3": [1.6, 9.46, 2.93], "Al4": [10.2, 5.68, 7.86], "Al5": [1.47, 8.46, 7.43], "Al6": [0.37, 2.88, 9.09], "Al7": [8.28, 5.24, 5.98], "Al8": [6.31, 8.05, 1.37], "Al9": [2.16, 4.86, 0.36], "Al10": [10.16, 1.67, 4.22], "Al11": [3.55, 9.55, 9.63], "Al12": [0.6, 6.33, 2.18], "Al13": [4.52, 2.44, 5.74], "Al14": [4.08, 5.71, 5.46], "Al15": [8.96, 6.62, -0.29], "Al16": [0.92, 7.25, 9.82], "Al17": [1.61, 6.89, 4.69], "Al18": [8.89, 1.44, 1.36], "Al19": [6.4, 11.24, 2.11], "Al20": [2.3, 0.08, 4.79], "Al21": [10.54, 3.34, 0.12], "Al22": [7.59, 9.15, 4.2], "Al23": [10.59, 11.25, 8.12], "Al24": [3.98, 10.25, 1.8], "Al25": [8.38, 6.52, 2.61], "Al26": [1.57, 1.5, 6.78], "Al27": [7.94, 3.71, 8.82], "O28": [10.15, 5.16, 5.93], "O29": [2.06, 5.95, 10.19], "O30": [6.15, 1.55, 5.4], "O31": [7.86, 4.78, 10.47], "O32": [4.34, 1.95, 10.14], "O33": [0.55, 1.34, 8.21], "O34": [8.7, 1.38, 5.02], "O35": [0.85, 1.13, 5.23], "O36": [7.33, 5.46, 1.78], "O37": [0.73, 4.38, 8.18], "O38": [0.91, 10.24, 4.43], "O39": [10.05, 0.82, 2.66], "O40": [5.68, 9.67, 1.6], "O41": [4.01, 2.84, 1.74], "O42": [4.5, 1.97, 7.45], "O43": [2.85, 10.75, 3.15], "O44": [10.93, 9.98, 6.81], "O45": [7.53, 3.79, 5.47], "O46": [6.48, 8.93, 5.52], "O47": [2.91, 9.05, 6.61], "O48": [7.57, 0.45, 1.4], "O49": [0.72, 5.58, 3.87], "O50": [8.55, 4.98, 7.77], "O51": [9.98, 6.33, 9.64], "O52": [4.97, 8.73, 10.13], "O53": [4.62, 10.82, 5.7], "O54": [7.49, 8.03, 2.77], "O55": [8.89, 5.62, 3.96], "O56": [4.78, 0.3, 2.25], "O57": [3.07, 10.34, 0.15], "O58": [0.81, 10.67, 1.45], "O59": [1.17, 3.09, 10.63], "O60": [0.91, 8.56, 0.13], "O61": [3.37, 6.75, 4.04], "O62": [2.13, 3.08, 6.52], "O63": [3.39, 4.72, 8.12], "O64": [10.51, 1.47, 0.44], "O65": [7.72, 6.84, 6.01], "O66": [2.46, 0.01, 6.62], "O67": [9.64, 6.78, 1.37], "O68": [3.65, 4.31, 11.01], "O69": [7.4, 7.72, -0.21], "O70": [4.5, 4.09, 5.25], "O71": [9.25, 9.3, 4.67], "O72": [5.19, 6.23, 9.57], "O73": [7.98, 2.1, 7.43], "O74": [9.51, 3.05, 9.51], "O75": [3.52, 1.48, 4.55], "O76": [1.89, 1.41, 2.39], "O77": [8.84, 3.21, 1.08], "O78": [2.42, 6.11, 1.73], "O79": [3.88, 10.71, 8.41], "O80": [5.09, 6.79, 6.32], "O81": [6.61, 7.99, 8.13], "O82": [2.16, 8.56, 9.12], "O83": [0.73, 8.02, 5.75], "O84": [0.52, 7.11, 8.06], "O85": [2.28, 5.75, 6.07], "O86": [10.27, 3.33, 3.86], "O87": [9.01, 0.02, 8.82], "O88": [6.41, 0.77, 9.01], "O89": [6.9, 10.75, 3.74], "O90": [5.02, 6.96, 1.79], "O91": [0.49, 4.81, 1.18], "O92": [7.39, 11.21, 6.59], "O93": [6.25, 3.36, 8.94], "O94": [0.96, 7.85, 3.17], "O95": [6.31, 3.35, 0.64], "O96": [0.62, 10.74, 9.84], "O97": [3.12, 8.65, 2.15], "Si98": [3.58, 10.49, 6.85], "Si99": [-0.05, 9.46, 5.51], "Si100": [6.43, 7.64, 6.51], "Si101": [3.56, 7.09, 2.4], "Si102": [1.43, 10.06, -0.04], "Si103": [7.59, 4.28, 0.76], "Si104": [5.33, 2.02, 8.82], "Si105": [2.13, 4.52, 7.2], "Si106": [0.58, 0.71, 1.92], "Si107": [10.25, 4.82, 4.34], "Si108": [7.6, 2.24, 5.79], "Si109": [7.7, 0.53, 8.07], "Si110": [5.96, 7.61, 9.55], "Si111": [4.73, 3.16, 0.37], "La112": [3.62, 1.54, 2.77]}}, "gap_in_hse06_ev": 5.57, "gap_in_r2scan_ev": 4.43, "levels": [{"charges": "+1/0", "above_valence_edge_in_hse06_ev": 0.17, "below_conduction_edge_in_hse06_ev": 5.4, "above_valence_edge_in_r2scan_ev": -0.09, "notes_on_hse06": ["Here the spin changes on the atoms beside the La, and hardly on the La itself."]}, {"charges": "0/−1", "above_valence_edge_in_hse06_ev": 4.95, "below_conduction_edge_in_hse06_ev": 0.62, "above_valence_edge_in_r2scan_ev": 4.04}], "vertical_levels": [{"from_charge": "+1", "to_charge": "0", "above_valence_edge_in_hse06_ev": 2.03, "below_conduction_edge_in_hse06_ev": 3.54}, {"from_charge": "−1", "to_charge": "0", "above_valence_edge_in_hse06_ev": 2.82, "below_conduction_edge_in_hse06_ev": 2.75}], "states_in_hse06": [{"charge": "+1", "unpaired_electrons": 1, "carriers": "on or beside the defect", "lowest_of_the_charges_tried_at_fermi_levels": "below 0.17 eV", "formation_energy_in_r2scan_ev": -0.48, "correction_included_in_hse06_ev": 0.63, "bonds_of_the_added_La": "O at 2.32, O at 2.35, O at 2.40, O at 2.51, O at 2.67, O at 2.85, O at 2.87, O at 3.10 Å", "atoms_with_most_spin": [{"atom": "O56", "spin": 0.61, "from_the_added_atom_angstrom": 2.7, "bonds": "Al at 1.81, Al at 1.97, La at 2.67 Å"}, {"atom": "O41", "spin": 0.33, "from_the_added_atom_angstrom": 2.4, "bonds": "Si at 1.61, La at 2.35 Å"}], "other_minima": [{"uncorrected_energy_over_this_in_hse06_ev": -0.32, "unpaired_electrons": 1, "carriers": "some trapped elsewhere in the film"}, {"uncorrected_energy_over_this_in_hse06_ev": -0.21, "unpaired_electrons": 1, "carriers": "some trapped elsewhere in the film"}], "unpaired_electrons_tried_in_either_method": [1], "starts": {"HSE06": 3, "r²SCAN": 13}, "largest_force_ev_per_angstrom": 0.021, "relaxed_positions_of_atoms_that_moved_over_0.15_angstrom": {"Al3": [1.57, 9.56, 3.09], "Al8": [6.19, 8.17, 1.27], "Al10": [10.42, 1.61, 4.25], "Al11": [3.67, 9.41, 9.66], "Al13": [4.11, 2.82, 6.13], "Al14": [4.01, 5.87, 5.51], "Al18": [8.91, 1.55, 1.49], "Al19": [6.46, 11.24, 2.3], "Al20": [2.63, 0.97, 3.91], "Al22": [7.51, 8.96, 4.27], "Al26": [1.66, 1.35, 6.78], "O30": [6.56, 1.35, 5.15], "O33": [0.45, 1.4, 8.07], "O34": [9.2, 1.3, 5.38], "O35": [1.25, 1.18, 5.09], "O36": [7.24, 5.35, 1.85], "O38": [0.49, 10.2, 4.32], "O40": [5.65, 9.84, 1.6], "O41": [4.17, 2.42, 1.7], "O42": [4.87, 2.04, 7.43], "O43": [2.78, 10.9, 3.15], "O45": [7.66, 3.59, 5.36], "O47": [2.84, 9.15, 6.5], "O48": [7.42, 0.88, 1.85], "O52": [4.99, 8.47, 10.38], "O53": [4.59, 10.98, 5.72], "O56": [4.85, 0.44, 2.59], "O62": [2.36, 3.02, 6.65], "O65": [7.3, 6.57, 5.9], "O66": [2.56, 0.07, 7.36], "O68": [3.59, 4.17, 11.09], "O70": [4.66, 4.28, 5.28], "O71": [9.1, 8.92, 4.87], "O72": [5.27, 6.04, 9.65], "O75": [3.85, 1.93, 4.64], "O76": [1.75, 1.59, 2.5], "O79": [4.32, 10.29, 8.36], "O80": [4.8, 6.95, 6.55], "O81": [6.62, 7.86, 8.2], "O88": [6.55, 0.73, 9.16], "O89": [6.95, 10.58, 3.83], "O93": [6.35, 3.33, 9.15], "O96": [0.76, 10.79, 9.76], "O97": [3.12, 8.77, 2.27], "Si99": [-0.17, 9.36, 5.5], "Si100": [6.26, 7.59, 6.59], "Si104": [5.52, 1.98, 8.88], "Si108": [7.87, 2.05, 5.84], "Si110": [6.0, 7.45, 9.63], "Si111": [4.72, 3.01, 0.31], "La112": [5.66, 2.83, 3.49]}}, {"charge": "0", "unpaired_electrons": 0, "lowest_of_the_charges_tried_at_fermi_levels": "above 0.17 eV and below 4.95 eV", "formation_energy_in_r2scan_ev": -0.57, "bonds_of_the_added_La": "O at 2.23, O at 2.33, O at 2.43, O at 2.50, O at 2.69, O at 2.79, O at 2.94, O at 3.17 Å", "other_minima": [{"uncorrected_energy_over_this_in_hse06_ev": 0.13, "unpaired_electrons": 0}], "unpaired_electrons_tried_in_either_method": [0], "starts": {"HSE06": 3, "r²SCAN": 11}, "largest_force_ev_per_angstrom": 0.01, "relaxed_positions_of_atoms_that_moved_over_0.15_angstrom": {"Al2": [6.26, 11.12, 5.42], "Al3": [1.56, 9.54, 3.09], "Al10": [10.38, 1.59, 4.28], "Al11": [3.65, 9.44, 9.7], "Al13": [4.14, 2.78, 6.14], "Al18": [8.89, 1.56, 1.51], "Al19": [6.45, 11.2, 2.33], "Al20": [2.57, 0.92, 3.95], "Al22": [7.53, 8.94, 4.28], "Al24": [3.97, 10.43, 1.92], "Al26": [1.67, 1.34, 6.79], "O30": [6.52, 1.33, 5.23], "O33": [0.45, 1.4, 8.07], "O34": [9.15, 1.27, 5.4], "O35": [1.2, 1.14, 5.13], "O38": [0.44, 10.17, 4.3], "O42": [4.84, 2.03, 7.5], "O43": [2.72, 10.88, 3.17], "O45": [7.68, 3.58, 5.4], "O48": [7.42, 0.87, 1.89], "O52": [4.97, 8.48, 10.35], "O56": [4.9, 0.34, 2.65], "O62": [2.36, 3.0, 6.66], "O65": [7.31, 6.56, 5.92], "O66": [2.54, 0.06, 7.36], "O70": [4.65, 4.23, 5.28], "O71": [9.11, 8.84, 4.93], "O72": [5.27, 6.08, 9.57], "O75": [3.79, 1.85, 4.71], "O76": [1.74, 1.57, 2.53], "O79": [4.3, 10.33, 8.41], "O80": [4.8, 6.91, 6.51], "O85": [2.22, 5.62, 5.99], "O88": [6.54, 0.72, 9.2], "O89": [7.02, 10.57, 3.86], "O92": [7.38, 11.12, 6.73], "O93": [6.36, 3.32, 9.18], "O96": [0.77, 10.8, 9.77], "O97": [3.15, 8.76, 2.31], "Si99": [-0.17, 9.33, 5.51], "Si100": [6.26, 7.57, 6.58], "Si104": [5.5, 1.97, 8.95], "Si108": [7.84, 2.04, 5.86], "Si109": [7.77, 0.45, 8.18], "La112": [5.51, 2.59, 3.32]}}, {"charge": "−1", "unpaired_electrons": 1, "carriers": "on or beside the defect", "lowest_of_the_charges_tried_at_fermi_levels": "above 4.95 eV", "formation_energy_in_r2scan_ev": 3.47, "correction_included_in_hse06_ev": -0.12, "bonds_of_the_added_La": "O at 2.27, O at 2.36, O at 2.42, O at 2.50, O at 2.71, O at 2.75, Al at 3.71 Å", "atoms_with_most_spin": [{"atom": "Al18", "spin": 0.41, "from_the_added_atom_angstrom": 3.7, "bonds": "O at 1.70, O at 1.86, O at 1.87, O at 2.10, La at 3.71 Å"}, {"atom": "La112", "spin": 0.17}], "unpaired_electrons_tried_in_either_method": [1], "starts": {"HSE06": 1, "r²SCAN": 10}, "largest_force_ev_per_angstrom": 0.019, "relaxed_positions_of_atoms_that_moved_over_0.15_angstrom": {"Al3": [1.61, 9.58, 3.03], "Al10": [10.37, 1.61, 4.31], "Al11": [3.65, 9.45, 9.68], "Al13": [4.14, 2.77, 6.11], "Al18": [8.68, 1.49, 1.66], "Al19": [6.61, 11.11, 2.15], "Al20": [2.54, 0.92, 3.97], "Al22": [7.56, 8.97, 4.26], "Al24": [4.06, 10.46, 1.9], "Al26": [1.68, 1.35, 6.81], "O28": [10.08, 5.32, 5.91], "O30": [6.51, 1.36, 5.25], "O34": [9.17, 1.29, 5.45], "O35": [1.19, 1.13, 5.16], "O38": [0.55, 10.19, 4.3], "O42": [4.82, 2.06, 7.5], "O43": [2.83, 10.91, 3.15], "O45": [7.69, 3.6, 5.44], "O48": [7.81, 0.08, 1.28], "O52": [4.96, 8.48, 10.32], "O55": [8.82, 5.49, 3.9], "O56": [5.1, 0.37, 2.48], "O62": [2.37, 3.01, 6.66], "O65": [7.34, 6.57, 5.94], "O66": [2.58, 0.07, 7.34], "O70": [4.64, 4.23, 5.27], "O71": [9.15, 8.91, 4.88], "O72": [5.26, 6.08, 9.56], "O75": [3.8, 1.81, 4.7], "O76": [1.71, 1.56, 2.57], "O79": [4.32, 10.33, 8.39], "O80": [4.82, 6.92, 6.48], "O85": [2.22, 5.64, 5.99], "O86": [10.43, 3.31, 4.09], "O88": [6.5, 0.7, 9.16], "O89": [7.04, 10.6, 3.81], "O93": [6.36, 3.31, 9.19], "O96": [0.76, 10.8, 9.78], "O97": [3.17, 8.77, 2.27], "Si100": [6.27, 7.59, 6.56], "Si104": [5.49, 1.97, 8.94], "Si108": [7.84, 2.06, 5.88], "La112": [5.54, 2.6, 3.3]}}], "notes_on_the_results": {"warnings": ["HSE06 often shares a hole between two O in silica, as at five of our six sites of Al there, where spin resonance finds it on one."]}}